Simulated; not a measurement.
{"series": "Loss of X from AuX as a radical, in the gas", "what_changes": "the ligand X", "about": "These values are gathered from the members' own records, and the series may have further members that aren't given here. A pair of members is compared in the methods that have both. The methods disagree on it if two put it in opposite orders, each by more than any stated margin, and it's otherwise too close to tell if one is within that margin. Signs are counted likewise. A percentage is null where the mean size is within the margin. Agreement between methods doesn't show that they're right.", "quantities": [{"quantity": "the reaction's enthalpy at 298 K, in kJ/mol", "methods_and_checks": ["Single points, in Gaussian bases, on PBE0-D3(BJ) structures, with shared vibrational and spin–orbit terms. CCSD(T) is in a triple-zeta basis, with MP2's correction to quadruple zeta. A member may never have been made. The check that follows covers only the members that are marked as within it. On 30 measured transition metals' bond enthalpies (nearly all to F, Cl or methyl, and none of them to Zr or Hf), ωB97M-V is off by a mean of 18 kJ/mol (4.8%), and passes the marks that were set beforehand."], "members": [{"member": "AuF (X = F)", "ωB97M-V": 298.9, "PBE0-D3(BJ)": 282.3, "r²SCAN-D4": 307.7, "ωB97M(2)": 294.4, "CCSD(T)": 288.8}, {"member": "AuCl (X = Cl)", "ωB97M-V": 290.7, "PBE0-D3(BJ)": 285.9, "r²SCAN-D4": 299.8, "ωB97M(2)": 286.5, "CCSD(T)": 280.7}, {"member": "AuBr (X = Br)", "ωB97M-V": 248.1, "PBE0-D3(BJ)": 253.7, "r²SCAN-D4": 266.6, "ωB97M(2)": 256.7, "CCSD(T)": 251.3}, {"member": "AuI (X = I)", "ωB97M-V": 215.9, "PBE0-D3(BJ)": 225.6, "r²SCAN-D4": 235.5, "ωB97M(2)": 229.6, "CCSD(T)": 225.5}], "agreement": {"margin": 4.0, "all methods": {"on_each_member's_sign": {"agree": 4, "disagree": 0}, "on_each_pair's_order": {"agree": 5, "disagree": 0, "too_close_to_tell": 1}}, "PBE0-D3(BJ) against ωB97M-V": {"on_each_member's_sign": {"agree": 4, "disagree": 0}, "on_each_pair's_order": {"agree": 5, "disagree": 0, "too_close_to_tell": 1}, "mean_difference": -1.52, "mean_absolute_difference_as_percent_of_the_mean_size": 3.5, "mean_absolute_difference_in_changes_between_members_as_percent_of_their_mean_size": 30.6}, "r²SCAN-D4 against ωB97M-V": {"on_each_member's_sign": {"agree": 4, "disagree": 0}, "on_each_pair's_order": {"agree": 6, "disagree": 0}, "mean_difference": 14.0, "mean_absolute_difference_as_percent_of_the_mean_size": 5.3, "mean_absolute_difference_in_changes_between_members_as_percent_of_their_mean_size": 14.3}, "ωB97M(2) against ωB97M-V": {"on_each_member's_sign": {"agree": 4, "disagree": 0}, "on_each_pair's_order": {"agree": 6, "disagree": 0}, "mean_difference": 3.4, "mean_absolute_difference_as_percent_of_the_mean_size": 2.9, "mean_absolute_difference_in_changes_between_members_as_percent_of_their_mean_size": 23.1}, "CCSD(T) against ωB97M-V": {"on_each_member's_sign": {"agree": 4, "disagree": 0}, "on_each_pair's_order": {"agree": 6, "disagree": 0}, "mean_difference": -1.82, "mean_absolute_difference_as_percent_of_the_mean_size": 3.1, "mean_absolute_difference_in_changes_between_members_as_percent_of_their_mean_size": 24.8}}}, {"quantity": "the length of the bond that breaks, in Å", "methods_and_checks": ["Relaxed in PBE0-D3(BJ), in the DFT code. On 33 measured gas-phase bond lengths, PBE0-D3(BJ) is off by a mean of 0.009 Å (0.5%), and passes the marks that were set beforehand."], "members": [{"member": "AuF (X = F)", "PBE0-D3(BJ)": 1.927}, {"member": "AuCl (X = Cl)", "PBE0-D3(BJ)": 2.212}, {"member": "AuBr (X = Br)", "PBE0-D3(BJ)": 2.335}, {"member": "AuI (X = I)", "PBE0-D3(BJ)": 2.487}]}]}